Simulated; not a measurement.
{"formula": "CuTaO3", "space_group": "C2/m", "property": "Seebeck coefficient against doping and temperature", "of": {"carriers": "holes"}, "method": {"name": "Boltzmann equation at a constant relaxation time, on r²SCAN's bands with spin–orbit coupling", "program": "The DFT code and BoltzTraP2 26.3.1", "known_error": "In our only tests with gaps over 1 eV in r²SCAN, on three oxides and TiCoSb, whose gaps reach 2.2 eV, it fell short of all 14 measured coefficients, typically by a third."}, "notes": ["BoltzTraP2 interpolated the bands from 162 k-points that symmetry leaves distinct, and misses further points near the edges by about 1 meV.", "Each mass is that of one parabolic band with as many holes and the same conductivity or Seebeck coefficient.", "The values without an axis are for grains of all orientations side by side. In so low a symmetry the axes are the conductivity's principal ones, which are found anew at each doping and temperature.", "While one sign of carrier conducts, the coefficient depends on how the relaxation time changes with energy, and not on its length. The second set of values has scattering in proportion to the density of states, which in doped crystals missed measurements by more, nearly always falling short, and sometimes had the wrong sign.", "Doping only moves the Fermi level in the static crystal's bands, which is crude at 10²¹ per cm³. Phonon drag and polarons are left out, and whether the crystal can be so doped or so heated isn't calculated.", "The remaining notes are on the crystal's structure and ground state.", "r²SCAN binds monovalent Cu in oxides too weakly against divalent Cu and the metal, by about 0.1 eV for each Cu atom in our test against measurement. So it makes Cu₂O unstable against CuO and Cu, though the real one is stable.", "r²SCAN puts Cu's and Ag's filled d levels too high, so such a compound's gap is typically 0.8 to 1.5 eV too narrow, and can close."], "caution": "Some of these results are doubtful; see the notes after them.", "values": {"net_doping_per_cm3": [1e+18, 1e+19, 1e+20, 1e+21], "seebeck_coefficient_microvolt_per_K": {"300 K": [799, 601, 402, 203], "600 K": [839, 641, 442, 242], "900 K": [830, 651, 452, 251]}, "seebeck_coefficient_with_scattering_by_density_of_states_microvolt_per_K": {"300 K": [816, 618, 421, 235], "600 K": [870, 672, 473, 274], "900 K": [840, 673, 474, 272]}, "seebeck_coefficient_by_axis_microvolt_per_K": {"best conducting": {"300 K": [799, 600, 402, 203], "600 K": [846, 648, 449, 250], "900 K": [856, 660, 462, 261]}, "second": {"300 K": [806, 607, 408, 205], "600 K": [825, 626, 428, 225], "900 K": [784, 633, 434, 232]}, "third": {"300 K": [789, 591, 392, 197], "600 K": [844, 646, 447, 247], "900 K": [828, 652, 454, 251]}}, "conductivity_over_relaxation_time_1e18_per_ohm_m_s": {"300 K": [0.0012, 0.012, 0.12, 1.1], "600 K": [0.00093, 0.0093, 0.092, 0.89], "900 K": [0.0008, 0.0079, 0.079, 0.76]}, "conductivity_over_relaxation_time_by_axis_1e18_per_ohm_m_s": {"best conducting": {"300 K": [0.0019, 0.019, 0.18, 1.7], "600 K": [0.0014, 0.014, 0.14, 1.4], "900 K": [0.0013, 0.013, 0.12, 1.2]}, "second": {"300 K": [0.0012, 0.012, 0.12, 1.1], "600 K": [0.00083, 0.0083, 0.083, 0.79], "900 K": [0.00067, 0.0065, 0.065, 0.62]}, "third": {"300 K": [0.00072, 0.0072, 0.071, 0.63], "600 K": [0.00054, 0.0053, 0.053, 0.51], "900 K": [0.00047, 0.0046, 0.046, 0.44]}}, "undoped_seebeck_coefficient_microvolt_per_K": {"900 K": -634}, "undoped_seebeck_coefficient_with_scattering_by_density_of_states_microvolt_per_K": {"900 K": -811}, "undoped_seebeck_coefficient_by_axis_microvolt_per_K": {"best conducting": {"900 K": -854}, "second": {"900 K": -664}, "third": {"900 K": 318}}, "undoped_conductivity_over_relaxation_time_1e18_per_ohm_m_s": {"900 K": 0.00019}, "undoped_conductivity_over_relaxation_time_by_axis_1e18_per_ohm_m_s": {"best conducting": {"900 K": 0.00035}, "second": {"900 K": 0.00013}, "third": {"900 K": 8.5e-05}}, "undoped_carriers_of_each_sign_per_cm3": {"900 K": 4.6e+16}, "fermi_level_below_the_valence_band_top_eV": {"300 K": [-0.2, -0.14, -0.08, -0.01], "600 K": [-0.43, -0.31, -0.19, -0.06], "900 K": [-0.67, -0.49, -0.31, -0.12]}, "conductivity_mass_in_electron_masses": {"300 K": [23, 23, 23, 25], "600 K": [30, 30, 30, 32], "900 K": [36, 36, 36, 37]}, "seebeck_mass_in_electron_masses": {"300 K": [11, 11, 11, 9.8], "600 K": [7.3, 7.3, 7.2, 6.9], "900 K": [5.2, 5.3, 5.2, 4.9]}, "highest_power_factor_over_relaxation_time_1e10_W_per_m_K2_s": {"300 K": 4.7, "600 K": 5.2, "900 K": 4.8}, "doping_at_that_power_factor_per_cm3": {"300 K": 1e+21, "600 K": 1e+21, "900 K": 1e+21}, "seebeck_coefficient_at_that_power_factor_microvolt_per_K": {"300 K": 203, "600 K": 242, "900 K": 251}, "gap_of_these_bands_eV": 1.75}, "structure": {"cell": {"a": 9.523, "b": 8.534, "c": 6.762, "beta": 90.21}, "sites": [["Cu", "4g", 0, 0.1542, 0], ["Cu", "4i", 0.2187, 0, 0.2034], ["Ta", "4h", 0, 0.2005, 0.5], ["Ta", "4i", 0.252, 0, 0.7294], ["O", "4i", 0.1287, 0, 0.4431], ["O", "4i", 0.3185, 0, 0.9793], ["O", "8j", 0.0958, 0.1631, 0.7588], ["O", "8j", 0.1312, 0.3386, 0.3915]], "relaxed_in": "r²SCAN", "starting_structure": "a calculated one from the Materials Project"}, "ground_state": {"method": "r²SCAN", "program": "dft", "energy_above_hull_meV_per_atom": 42, "magnetic_order": "none"}, "notes_on_the_results": {"notes": ["The undoped crystal's own electrons and holes change the coefficient by 10 μV/K or more up to 10¹⁸ per cm³ at 900 K, and the second set's often at heavier doping and lower temperature too. Those values hang on the gap, and on giving electrons and holes the same relaxation time. r²SCAN usually makes a gap too narrow. HSE06 gives these bands a gap of 2.84 eV.", "The holes are so heavy that they may hop rather than move in bands, which the calculation assumes.", "The bands have a gap of 1.75 eV, against a gap of 1.79 eV without spin–orbit coupling.", "Within 0.3 eV of their top, the valence bands have maxima at Γ (one valley) and at the zone-boundary point k = (1, 0, −0.5) (one valley, 0.04 eV lower). Here k is in the reciprocal axes of the conventional cell. Valleys with a barrier of under 15 meV between them count as one.", "The undoped values hang on the gap, and the coefficient above all on the assumption that electrons and holes have the same relaxation time. At 900 K they hold only for a perfect crystal, since a real one's defects can outnumber so few carriers. At 900 K the coefficient can be tens of μV/K off, since the sums count no state over 18 kT from the Fermi level. At 300 and 600 K the gap is too wide for the sums to give them.", "The highest power factor is sought among the dopings of 10¹⁷ to 10²¹ per cm³ that give the coefficient the carriers' own sign, and leave the Fermi level within 0.5 eV of the gap. At 300, 600 and 900 K it is still rising at one of those limits.", "The remaining notes are on the crystal's structure and ground state.", "Learned potentials relaxed some other structures of this formula and put them higher, and DFT didn't calculate them, so one may still be lower."]}, "run_times": {"this_property": ["r²SCAN+SOC single point with band energies, 2 runs (20 atoms, 36 k-points): 31 s (bands at 46 k-points) and 86 s (bands at 156 k-points) on 16 vCPUs (AMD EPYC).", "BoltzTraP2, band interpolation and Boltzmann transport (20 atoms, 20 bands, 162 irreducible k-points): 4 s on 4 vCPUs (AMD EPYC).", "BoltzTraP2, band interpolation and search for valleys (20 atoms, 20 bands, 162 irreducible k-points): 2 s on 4 vCPUs (AMD EPYC).", "Together these used 32 vCPU-minutes."]}}